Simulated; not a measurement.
{"formula": "Hf3Si2", "space_group": "P4/mbm", "property": "relaxed structure and ground state", "method": {"name": "MS2", "program": "VASP 6.6.1", "in_general": "The crystal is relaxed with density functional theory in VASP, a plane-wave PAW code, using MS2, a meta-GGA functional, with spin. DFT starts from a learned potential's guess (PET-MAD or PET-OMat) where that lies near the starting structure, and from the starting structure too where the guess goes far. A few collinear magnetic orders are tried wherever a moment survives, and the relaxation keeps the starting symmetry unless such an order lowers it. All this is at 0 K, for perfectly ordered crystals, without zero-point energy, spin–orbit coupling, a Hubbard U or long-range dispersion forces. VASP gives the energies, forces and stresses, and our own optimiser moves the atoms and the cell, with the stress corrected for the finite cutoff. In our tests, runs on one structure settled in states up to 0.17 eV per atom apart, and volumes were up to 8% too small."}, "structure": {"cell": {"a": 6.965, "c": 3.625}, "sites": [["Hf", "2a", 0, 0, 0], ["Hf", "4h", 0.1742, 0.6742, 0.5], ["Si", "4g", 0.3764, 0.8764, 0]], "relaxed_in": "MS2", "starting_structure": "a calculated one from the Materials Project", "before_relaxation": {"space_group": "P4/mbm", "cell": {"a": 6.99, "c": 3.663}, "sites": [["Hf", "2a", 0, 0, 0], ["Hf", "4h", 0.1732, 0.6732, 0.5], ["Si", "4g", 0.3764, 0.8764, 0]]}}, "values": {"volume_Å3_per_atom": 17.59, "density_g_per_cm3": 11.17, "formation_energy_eV_per_atom": -0.737, "band_gap_eV": 0.0, "magnetic_order": "none"}, "notes_on_the_results": {"notes": ["Relaxed Hf₃Si₂: space group P4/mbm, 10 atoms in the primitive cell, 17.59 Å³ per atom, 11.17 g/cm³", "Neighbours: Hf1 has 4 Si at 2.76 Å and 10 Hf (8 at 3.15 and 2 at 3.62 Å). Hf2 has 6 Si (2 at 2.69 and 4 at 2.78 Å) and 11 Hf at 3.15 to 3.64 Å. Si has 1 Si at 2.43 Å and 8 Hf (2 at 2.69, 2 at 2.76 and 4 at 2.78 Å).", "Formation energy: −0.737 eV per atom, from hcp Hf (space group P6_3/mmc) and Si (space group Fd-3m).", "Magnetism: no moments. No lower state came from starting with parallel spins. The first, coarse run had moments, which died in the relaxation.", "Band gap (MS2): none, so it is a metal. The density of states at the Fermi level, averaged over about 0.1 eV, is 0.69 per eV per atom."]}, "run_times": {"this_calculation": ["VASP, MS2 single point, 4 runs (10 atoms): from 79 s (160 k-points, light settings) to 17 min (160 k-points, spin-polarised, light settings) on 4 vCPUs (AMD EPYC), summing to 24 min.", "The learned potential PET-OMat, finite-difference Hessian to precondition DFT's relaxation, 2 runs (10 atoms): 10 to 12 s each on 4 vCPUs (AMD EPYC).", "VASP, MS2 relaxation, 2 runs (10 atoms, 108 k-points, spin-polarised, 4 steps): 9.2 to 14 min each on 16 vCPUs (AMD EPYC).", "VASP, MS2 single point with band energies (10 atoms, 252 k-points, bands at 93 k-points): 3.0 min on 16 vCPUs (AMD EPYC).", "Together these used 8.6 vCPU-hours."]}}